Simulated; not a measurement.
{"step": "BH2N(CH3)2* → N(CH3)2* + BH2*", "face": "Mo(110)", "about": "Part of a network of reactions for the thermal atomic layer deposition of Mo on itself. The slab was cut from the crystal at rev-vdW-DF2's lattice (a = 3.149 Å), and is 6.7 Å thick, with its lowest 50% of atoms held. In rev-vdW-DF2's tests of this slab with Cl, CO and an adatom, a finer k-mesh than the energies' moved an energy of adsorption by up to 0.03 eV (1.5%), a wider cell (where the site was the same) by 0.02 eV (0.8%), and more held layers by 0.02 eV (0.9%), where the percentages are of those energies' mean size. ", "method": "Plane-wave PAW DFT in our DFT code. rev-vdW-DF2 made the structures and vibrations, from starts that learned potentials proposed, and r²SCAN+rVV10, optB88-vdW and RPBE are single points on those structures. optB88-vdW is close kin to rev-vdW-DF2, so their agreement shows little, and RPBE has no dispersion, so it binds large fragments too weakly. A star marks what is adsorbed. Each fragment is alone in its cell on a clean face, where a film that grows is crowded and rough. Energies are electronic, with no zero-point energy unless they say so. The slab is Mo64, with its lowest 32 atoms held, in a cell of 1.12 nm² by 25 Å, with a dipole correction. Its k-mesh is 2×2 shifted for structures and 3×3 for energies, which are extrapolated from a Gaussian smearing of 0.2 eV. Each energy had a search for lower electronic states. rev-vdW-DF2's also tested for a magnet, and the other methods have spin only where it found one. Wavenumbers are with the slab held still, so by the reduced mass the stretch of a bond to one of its atoms is too low, by up to about half where that atom is much the lighter. Reactants and products are each at their lowest found, and apart, from runs that aren't among those timed here. Free molecules and solids were relaxed in rev-vdW-DF2 too, in cells and meshes of their own, and each method has one cutoff for them and the slab. Atoms count as bonded within 1.22 times the sum of their covalent radii plus 0.1 Å, and hollows of different stacking aren't told apart.", "search": "The learned potential PET-MAD began 18 scans and 40 guesses with the bonds half made, and refined the lowest, which it also tried at 24 other places. Another learned potential climbed from 32 copies of the lowest tops. DFT tried 2 of the lowest paths, and a lower one may exist. Moves between sites and conformers are taken to be faster than the step. One calculator jumped between all these structures, which is the likely cause of any warning on its trajectory's energy.", "known_errors": ["Against 15 barriers of small molecules on Ru, Rh, Ir and NiAl, derived from measurements (three are those of functionals that match molecular beams, one of them RPBE), the mean absolute error was 0.41 eV (46% of the mean size) in rev-vdW-DF2, 0.50 (55%) in r²SCAN+rVV10, 0.35 (39%) in optB88-vdW and 0.16 (18%) in RPBE. On average rev-vdW-DF2 put the 7 from the gas 0.56 eV (77%) too low, the 5 splittings on the surface 0.29 eV (31%) too low and the 3 recombinations 0.28 eV (22%) too high. In rev-vdW-DF2, 29 differences between them of over 0.2 eV (0.87 on average) were 58% off, and 86% had the right sign. So rev-vdW-DF2 missed our pass mark (0.2 eV and 25%, with differences under 50% off and 85% right in sign). RPBE met it. Trends between faces are barely tested. No measured case had a halogen, a precursor or a large ligand, or was on Mo or a silicide.", "A random 162 steps were searched again on PET-MAD alone, about three times as hard and from another seed. In rev-vdW-DF2 its top was over 0.1 eV lower (about 14% of a typical barrier) in 24, and that much higher in 11. Only 10 of the lower ones were converged saddles that lead to the products, and those were at most 0.5 eV lower.", "As a test of the program alone, VASP made r²SCAN+rVV10 single points on the same structures for 1099 steps of smaller fragments without spin. Its barriers differed from our DFT code's by a mean 0.004 eV (0.6% of their mean size), and by at most 0.03."], "outcome": "The top is a saddle that was converged on DFT's forces, with a negative curvature along its mode. DFT relaxations from its two sides gave the structures before and after it. Those could stop at 0.05 eV/Å, so either may be a shelf and no true minimum.", "top_above_the_reactants_eV": {"rev-vdW-DF2": 1.23, "r²SCAN+rVV10": 1.26, "optB88-vdW": 1.22, "RPBE": 1.18, "range": "0.08 eV, 7% of their mean size (0.04 eV without RPBE)"}, "top_above_the_free_molecule_eV": {"rev-vdW-DF2": -1.27, "r²SCAN+rVV10": -1.51, "optB88-vdW": -1.17, "RPBE": -0.17, "range": "1.34 eV, 130% of their mean size (0.34 eV without RPBE)", "signs": "agree"}, "reaction_energy_eV": {"rev-vdW-DF2": 0.37, "r²SCAN+rVV10": 0.3, "optB88-vdW": 0.37, "RPBE": 0.4, "range": "0.10 eV, 28% of their mean size (0.07 eV without RPBE)", "signs": "agree"}, "rates": {"about": "By transition-state theory, at kT/h over the highest in free energy of the top and the two sides, with no tunnelling, diffusion or count of equivalent paths. Where two fragments meet, a constant is per site, and is to be multiplied by both coverages. The adsorbate's atoms vibrate harmonically on a rigid slab, with imaginary modes and those under 50 cm⁻¹ raised to that, which understates the entropy of what is loosely bound.", "°C": [200, 300, 400], "forward": {"rev-vdW-DF2_zero_point_change_to_the_top_eV": -0.13, "rev-vdW-DF2_prefactor_over_the_top_at_300_°C_per_s": "4.5e+13", "log10_rate_constant_per_s": {"rev-vdW-DF2": [1.8, 4.0, 5.5], "r²SCAN+rVV10": [1.4, 3.7, 5.3], "optB88-vdW": [1.9, 4.0, 5.6], "RPBE": [2.4, 4.4, 5.9], "range": [1.0, 0.7, 0.6], "range_without_RPBE": [0.5, 0.3, 0.3]}}, "backward": {"rev-vdW-DF2_zero_point_change_to_the_top_eV": 0.02, "rev-vdW-DF2_prefactor_over_the_top_at_300_°C_per_s": "7.6e+12", "log10_rate_constant_per_s": {"rev-vdW-DF2": [3.5, 5.1, 6.3], "r²SCAN+rVV10": [2.4, 4.2, 5.5], "optB88-vdW": [3.6, 5.2, 6.4], "RPBE": [4.4, 5.9, 6.9], "range": [2.0, 1.7, 1.4], "range_without_RPBE": [1.2, 1.0, 0.9]}}, "from_the_gas": {"about": "Of an ideal gas that is trapped at every collision, and then either leaves or takes this step, on 15 sites a nm².", "collisions_per_site_and_s_at_10_Pa": [11000.0, 9700.0, 9000.0], "log10_chance_per_collision": {"rev-vdW-DF2": [0.0, 0.0, 0.0], "r²SCAN+rVV10": [0.0, 0.0, 0.0], "optB88-vdW": [0.0, 0.0, 0.0], "RPBE": [-1.5, -1.9, -2.2], "range": [1.5, 1.9, 2.2], "range_without_RPBE": [0.0, 0.0, 0.0]}}}, "in_rev-vdW-DF2": {"apart": {"BH2N(CH3)2*": "B to 3 Mo; H to 1 Mo (×2); N to 1 Mo", "BH2*": "B to 4 Mo; H to 1 Mo (×2)", "N(CH3)2*": "N to 2 Mo"}, "along_the_path": {"before": {"eV_against_the_top_on_the_structures_mesh": -1.08, "parting_B1–N4_Å": 1.51, "bonded": "B to 3 Mo; H to 1 Mo (×2); N to 1 Mo"}, "top": {"eV_against_the_top_on_the_structures_mesh": 0.0, "parting_B1–N4_Å": 2.34, "bonded": "B to 3 Mo; H to 1 Mo (×2); N to 1 Mo"}, "after": {"eV_against_the_top_on_the_structures_mesh": -0.9, "parting_B1–N4_Å": 3.52, "bonded": "B to 4 Mo; H to 1 Mo (×2); N to 2 Mo"}}, "at_the_top": {"bonds_to_the_slab_Å": {"B1–Mo(s)": [2.19, 2.19, 2.46], "H2–Mo(s)": [2.1], "H3–Mo(s)": [2.1], "N4–Mo(s)": [2.05]}, "own_bonds_Å": {"B1–H2": 1.25, "B1–H3": 1.25, "N4–C5": 1.46, "N4–C9": 1.46}, "bader_charge_e": -0.89, "bader_charges_e": {"B1": 0.54, "N4": -1.03, "C5": 0.32, "C9": 0.32}, "work_function_eV": {"clean": 4.84, "with_it": 4.22}, "d_band_centre_of_the_bonded_atoms_when_clean_eV": -0.21, "largest_move_of_a_slab_atom_Å": 0.21, "wavenumbers_cm-1": "278i 62 96 114 198 204 259 289 320 398 456 515 576 640 645 908 1003 1026 1044 1087 1118 1183 1364 1384 1392 1410 1413 1430 2140 2238 2862 2865 2915 2919 2946 2947", "structure_Å": "B1 0.00 0.00 1.53; H2 -0.84 -0.74 2.08; H3 0.42 1.04 2.08; N4 1.82 -1.29 2.25; C5 1.30 -2.38 3.06; H6 2.10 -3.12 3.27; H7 0.49 -2.90 2.53; H8 0.92 -2.00 4.02; C9 2.68 -0.43 3.06; H10 2.20 -0.20 4.03; H11 2.90 0.51 2.54; H12 3.64 -0.94 3.27; Mo(s) -1.11 -1.17 0.05; Mo(s) 0.73 1.43 0.05; Mo(s) 1.69 -1.19 0.20"}}, "notes": ["No barrier was sought between the gas and its adsorbed state."], "run_times": ["a search for a fragment's poses with the learned potential PET-MAD (76 atoms): 224 s on 16 vCPUs (AMD EPYC).", "a search for a step's saddles with the learned potential PET-MAD (76 atoms): 1,057 s on 16 vCPUs (AMD EPYC).", "rev-vdW-DF2 search for a saddle and its ends in our DFT code, with the learned potential PET-MAD choosing the steps (76 atoms): 1,123 s on 16 vCPUs (AMD EPYC).", "rev-vdW-DF2 relaxation of a slab in our DFT code (64 atoms): 29 s on 16 vCPUs (AMD EPYC).", "rev-vdW-DF2 single point on a slab in our DFT code, with a search for lower electronic states, 3 runs (64 to 76 atoms): 20 to 405 s each on 16 vCPUs (AMD EPYC).", "r²SCAN+rVV10 single point on a slab in our DFT code, with a search for lower electronic states, 2 runs (64 to 76 atoms): 166 to 212 s each on 16 vCPUs (AMD EPYC).", "optB88-vdW single point on a slab in our DFT code, with a search for lower electronic states, 2 runs (64 to 76 atoms): 41 to 79 s each on 16 vCPUs (AMD EPYC).", "RPBE single point on a slab in our DFT code, with a search for lower electronic states, 2 runs (64 to 76 atoms): 45 s each on 16 vCPUs (AMD EPYC).", "searches for saddles and their ends with a learned potential, and not DFT (76 atoms): 19 s on one shared H100.", "rev-vdW-DF2 force constants of an adsorbate by finite differences in our DFT code, 2 runs (76 atoms): 828 to 867 s each on 16 vCPUs (AMD EPYC)."]}